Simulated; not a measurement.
{"formula": "NaTl4Br5", "space_group": "Immm", "property": "spin–orbit splittings at the band edges", "method": {"name": "r²SCAN with spin–orbit coupling", "program": "dft", "known_error": "In our tests on 11 semiconductors with no atom heavier than tellurium, r²SCAN's split-off energies were typically 5% under the measured ones (in Carrier and Wei, arXiv:cond-mat/0403409), while its gaps are usually too narrow, and its spin splittings have had only one test against measurement (Sakano et al., arXiv:1205.3005)."}, "notes": ["The bands, and so the gap, were made self-consistent with spin–orbit coupling, with no atom moved.", "The crystal has an inversion, which with time reversal keeps every level twofold, so no band's spins are split.", "Coordinates of k are in the reciprocal axes of the conventional cell.", "The remaining notes are on the crystal's structure and ground state.", "Without spin–orbit coupling, the gap in r²SCAN+rVV10 of a halide of Tl or Pb is typically about 10% too narrow.", "With spin–orbit coupling a gap in r²SCAN+rVV10 is usually too narrow, so it needn't be nearer the real one than the gap without."], "values": {"r²SCAN_gap_without_the_coupling_eV": 2.39, "r²SCAN_gap_with_the_coupling_eV": 2.14, "valence_top_at": "near k = (0, 0.47, 0.01)", "conduction_bottom_at": "zone-boundary point k = (0.5, 0.5, 0)", "valence_spin_splitting_meV": 0, "valence_spin_splitting_coefficient_α_eV_Å": 0, "conduction_spin_splitting_meV": 0, "conduction_spin_splitting_coefficient_α_eV_Å": 0}, "structure": {"cell": {"a": 4.424, "b": 6.481, "c": 23.561}, "sites": [["Na", "2a", 0, 0, 0], ["Tl", "4i", 0, 0, 0.192], ["Tl", "4i", 0, 0, 0.3998], ["Br", "2d", 0.5, 0, 0.5], ["Br", "4j", 0.5, 0, 0.0838], ["Br", "4j", 0.5, 0, 0.2929]], "relaxed_in": "r²SCAN+rVV10", "starting_structure": "a calculated one from the Alexandria database"}, "ground_state": {"method": "r²SCAN+rVV10", "program": "dft", "energy_above_hull_meV_per_atom": 38, "magnetic_order": "none"}, "notes_on_the_results": {"notes": ["Without the coupling, neither edge is a threefold level that lies clear of the other bands, so no split-off energy is given."]}, "run_times": {"this_property": ["r²SCAN single point, 2 runs (10 atoms): 7 s (25 k-points) and 14 s (120 k-points) on 4 vCPUs (Intel Xeon).", "r²SCAN single point with band energies, 3 runs (10 atoms, 25 k-points): from 11 s (bands at 20 k-points) to 15 s (bands at 52 k-points) on 4 vCPUs (Intel Xeon), summing to 37 s.", "r²SCAN+SOC single point with band energies (10 atoms, 25 k-points, with a search for the band edges over many further k-points): 5 s on 16 vCPUs (AMD EPYC).", "Together these used 5.2 vCPU-minutes."]}}